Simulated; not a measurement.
{"step": "CH2CHCH2O* → CH2CHCH2* + O*", "face": "Cu(111)", "about": "Part of a network of reactions for the thermal atomic layer deposition of Cu on itself. The slab was cut from the crystal at rev-vdW-DF2's lattice (a = 3.608 Å), and is 6.2 Å thick, with its lowest 50% of atoms held. In rev-vdW-DF2's tests of this slab with Cl, CO and an adatom, a finer k-mesh than the energies' moved an energy of adsorption by up to 0.02 eV (1.4%), a wider cell (where the site was the same) by 0.03 eV (2.2%), and more held layers by 0.04 eV (3.0%), where the percentages are of those energies' mean size.", "method": "Plane-wave PAW DFT in our DFT code. rev-vdW-DF2 made the structures and vibrations, from starts that learned potentials proposed, and r²SCAN+rVV10, optB88-vdW and RPBE are single points on those structures. optB88-vdW is close kin to rev-vdW-DF2, so their agreement shows little, and RPBE has no dispersion, so it binds large fragments too weakly. A star marks what is adsorbed. Each fragment is alone in its cell on a clean face, where a film that grows is crowded and rough. Energies are electronic, with no zero-point energy unless they say so. The slab is Cu64, with its lowest 32 atoms held, in a cell of 0.90 nm² by 22.5 Å, with a dipole correction. Its k-mesh is 2×2 shifted for structures and 4×4 shifted for energies, which are extrapolated from a Gaussian smearing of 0.2 eV. Each energy had a search for lower electronic states. rev-vdW-DF2's also tested for a magnet, and the other methods have spin only where it found one. Wavenumbers are with the slab held still, so by the reduced mass the stretch of a bond to one of its atoms is too low, by up to about half where that atom is much the lighter. Reactants and products are each at their lowest found, and apart, from runs that aren't among those timed here. Atoms count as bonded within 1.22 times the sum of their covalent radii plus 0.1 Å, and hollows of different stacking aren't told apart.", "search": "The learned potential PET-MAD began 18 scans and 40 guesses with the bonds half made, and refined the lowest, which it also tried at 24 other places. Another learned potential climbed from 32 copies of the lowest tops. DFT tried 4 of the lowest paths, and a lower one may exist. Moves between sites and conformers are taken to be faster than the step. One calculator jumped between all these structures, which is the likely cause of any warning on its trajectory's energy.", "known_errors": ["Against 15 barriers of small molecules on Ru, Rh, Ir and NiAl, derived from measurements (three are those of functionals that match molecular beams, one of them RPBE), the mean absolute error was 0.41 eV (46% of the mean size) in rev-vdW-DF2, 0.50 (55%) in r²SCAN+rVV10, 0.35 (39%) in optB88-vdW and 0.16 (18%) in RPBE. On average rev-vdW-DF2 put the 7 from the gas 0.56 eV (77%) too low, the 5 splittings on the surface 0.29 eV (31%) too low and the 3 recombinations 0.28 eV (22%) too high. In rev-vdW-DF2, 29 differences between them of over 0.2 eV (0.87 on average) were 58% off, and 86% had the right sign. So rev-vdW-DF2 missed our pass mark (0.2 eV and 25%, with differences under 50% off and 85% right in sign). RPBE met it. Trends between faces are barely tested. No measured case had a halogen, a precursor or a large ligand, or was on Mo or a silicide.", "A random 162 steps were searched again on PET-MAD alone, about three times as hard and from another seed. In rev-vdW-DF2 its top was over 0.1 eV lower (about 14% of a typical barrier) in 24, and that much higher in 11. Only 10 of the lower ones were converged saddles that lead to the products, and those were at most 0.5 eV lower.", "As a test of the program alone, VASP made r²SCAN+rVV10 single points on the same structures for 1099 steps of smaller fragments without spin. Its barriers differed from our DFT code's by a mean 0.004 eV (0.6% of their mean size), and by at most 0.03."], "outcome": "The top is a saddle that was converged on DFT's forces, with a negative curvature along its mode. DFT relaxations from its two sides gave the structures before and after it. Those could stop at 0.05 eV/Å, so either may be a shelf and no true minimum.", "top_above_the_reactants_eV": {"rev-vdW-DF2": 0.78, "r²SCAN+rVV10": 0.86, "optB88-vdW": 0.74, "RPBE": 0.71, "range": "0.15 eV, 19% of their mean size (0.12 eV without RPBE)"}, "reaction_energy_eV": {"rev-vdW-DF2": 0.22, "r²SCAN+rVV10": 0.09, "optB88-vdW": 0.24, "RPBE": 0.27, "range": "0.18 eV, 88% of their mean size (0.15 eV without RPBE)", "signs": "agree"}, "rates": {"about": "By transition-state theory, at kT/h over the highest in free energy of the top and the two sides, with no tunnelling, diffusion or count of equivalent paths. Where two fragments meet, a constant is per site, and is to be multiplied by both coverages. The adsorbate's atoms vibrate harmonically on a rigid slab, with imaginary modes and those under 50 cm⁻¹ raised to that, which understates the entropy of what is loosely bound.", "°C": [200, 300, 400], "forward": {"rev-vdW-DF2_zero_point_change_to_the_top_eV": -0.08, "rev-vdW-DF2_prefactor_over_the_top_at_300_°C_per_s": "7.4e+12", "log10_rate_constant_per_s": {"rev-vdW-DF2": [5.4, 6.7, 7.7], "r²SCAN+rVV10": [4.5, 6.0, 7.1], "optB88-vdW": [5.7, 7.0, 7.9], "RPBE": [6.0, 7.3, 8.2], "range": [1.5, 1.3, 1.1], "range_without_RPBE": [1.2, 1.0, 0.8]}}, "backward": {"rev-vdW-DF2_zero_point_change_to_the_top_eV": 0.0, "rev-vdW-DF2_prefactor_over_the_top_at_300_°C_per_s": "5.7e+12", "log10_rate_constant_per_s": {"rev-vdW-DF2": [6.9, 7.9, 8.7], "r²SCAN+rVV10": [4.6, 6.0, 7.1], "optB88-vdW": [7.4, 8.4, 9.0], "RPBE": [8.0, 8.9, 9.5], "range": [3.4, 2.9, 2.4], "range_without_RPBE": [2.8, 2.4, 1.9]}}}, "in_rev-vdW-DF2": {"apart": {"CH2CHCH2O*": "O to 3 Cu", "CH2CHCH2*": "C to 1 Cu (×2)", "O*": "O to 3 Cu"}, "along_the_path": {"before": {"eV_against_the_top_on_the_structures_mesh": -0.79, "parting_C6–O9_Å": 1.44, "bonded": "C to 1 Cu; O to 3 Cu"}, "top": {"eV_against_the_top_on_the_structures_mesh": 0.0, "parting_C6–O9_Å": 2.19, "bonded": "C to 1 Cu; O to 3 Cu"}, "after": {"eV_against_the_top_on_the_structures_mesh": -0.58, "parting_C6–O9_Å": 3.55, "bonded": "C to 1 Cu (×3); O to 3 Cu"}}, "at_the_top": {"bonds_to_the_slab_Å": {"C1–Cu(s)": [2.16], "O9–Cu(s)": [1.91, 1.93, 1.93]}, "own_bonds_Å": {"C1–H2": 1.09, "C1–H3": 1.09, "C1–C4": 1.42, "C4–H5": 1.1, "C4–C6": 1.38, "C6–H7": 1.09, "C6–H8": 1.09}, "bader_charge_e": -0.87, "bader_charges_e": {"C1": -0.16, "H2": 0.03, "H3": 0.04, "C4": -0.02, "H5": 0.03, "C6": 0.05, "H7": 0.04, "H8": 0.05, "O9": -0.93}, "work_function_eV": {"clean": 5.02, "with_it": 4.53}, "d_band_centre_of_the_bonded_atoms_when_clean_eV": -2.44, "largest_move_of_a_slab_atom_Å": 0.23, "wavenumbers_cm-1": "179i 48 82 97 226 318 325 363 386 418 674 694 857 914 925 945 1001 1193 1242 1372 1441 1494 3006 3031 3069 3082 3164", "structure_Å": "C1 0.00 0.00 2.29; H2 -0.39 1.00 2.49; H3 -0.74 -0.79 2.40; C4 1.33 -0.27 2.72; H5 1.65 -1.32 2.74; C6 2.25 0.70 3.07; H7 1.94 1.74 3.18; H8 3.21 0.42 3.49; O9 3.16 1.28 1.18; Cu(s) 0.58 -0.17 0.22; Cu(s) 4.54 2.08 0.09; Cu(s) 3.21 -0.25 0.01; Cu(s) 1.87 2.10 0.02"}}, "run_times": ["a search for a fragment's poses with the learned potential PET-MAD (73 atoms): 531 s on 16 vCPUs (AMD EPYC).", "a search for a step's saddles with the learned potential PET-MAD (73 atoms): 1,162 s on 16 vCPUs (AMD EPYC).", "rev-vdW-DF2 search for a saddle and its ends in our DFT code, with the learned potential PET-MAD choosing the steps, 2 runs (73 atoms): 674 to 828 s each on 16 vCPUs (AMD EPYC, Intel Xeon).", "rev-vdW-DF2 relaxation of a slab in our DFT code (64 atoms): 33 s on 16 vCPUs (AMD EPYC).", "rev-vdW-DF2 single point on a slab in our DFT code, with a search for lower electronic states, 3 runs (64 to 73 atoms): 61 to 887 s each on 16 vCPUs (AMD EPYC, Intel Xeon).", "r²SCAN+rVV10 single point on a slab in our DFT code, with a search for lower electronic states, 2 runs (64 to 73 atoms): 156 to 289 s each on 16 vCPUs (AMD EPYC).", "optB88-vdW single point on a slab in our DFT code, with a search for lower electronic states, 2 runs (64 to 73 atoms): 51 to 139 s each on 16 vCPUs (AMD EPYC, Intel Xeon).", "RPBE single point on a slab in our DFT code, with a search for lower electronic states, 2 runs (64 to 73 atoms): 37 to 42 s each on 16 vCPUs (AMD EPYC).", "searches for saddles and their ends with a learned potential, and not DFT (73 atoms): 19 s on one shared H100.", "rev-vdW-DF2 force constants of an adsorbate by finite differences in our DFT code, 2 runs (73 atoms): 288 to 533 s each on 16 vCPUs (AMD EPYC)."]}